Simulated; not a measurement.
{"formula": "PtVS2", "space_group": "R-3m", "property": "magnetic ground state among collinear orders", "method": {"name": "r²SCAN", "program": "dft", "known_error": "On metals of V to Ni other than oxides and halides in our tests, it told rightly whether a magnet has a net moment or is an antiferromagnet in 82 of 96, made strong magnets' net moments 14% too large on average, and gave moments to 13 of 22 that have no magnetic order. Its competing phases and elements may have used any of our builds. Put on one zero, their energies agreed within 0.13 meV per atom in nine of ten, but about one magnetic run in fifty ended in another state."}, "notes": ["The moments are spins alone, and a site's is that within a sphere whose radius is about 0.4 of its atom's shortest bond.", "The values with spin–orbit coupling rest on a further run, with no atom moved and the spins started along c. All the others leave it out.", "Plain r²SCAN's moments in the antiferromagnetic metals that we tested were about right where the measured ones are large, but 1 to 2 μB too high where those are about 2 μB or less. Plain r²SCAN also gives moments, small or large, to many metals that have no magnetic order.", "Without a U, r²SCAN can turn an insulating sulfide or selenide with moments into a metal, as r²SCAN did GaV₄S₈ in our tests, though most such metals had no gap in HSE06 either."], "caution": "Some of these results are doubtful; see the notes after them.", "structure": {"cell": {"a": 3.112, "c": 22.448}, "sites": [["Pt", "3a", 0, 0, 0], ["V", "3b", 0, 0, 0.5], ["S", "6c", 0, 0, 0.1012]], "relaxed_in": "r²SCAN", "starting_structure": "a calculated one from the Alexandria database"}, "values": {"magnetic_order": "antiferromagnetic", "kind_of_order_is_decided_in_this_method": false, "net_moment_μB_per_formula_unit": 0.0, "site_moments_μB": {"V": [0.53, -0.53]}, "with_spin_orbit": {"sizes_of_spin_moments_μB": {"V": 0.56}}, "without_it_on_the_same_k_points": {"sizes_of_spin_moments_μB": {"V": 0.54}}, "list_of_orders": [{"order": "the ground state's order (spins opposed in 2/3 of the V–V pairs at 3.10 Å and 2/3 at 7.70 Å)", "energy_meV_per_magnetic_atom": -3.1}, {"order": "no moments", "energy_meV_per_magnetic_atom": 0}]}, "ground_state": {"method": "r²SCAN", "program": "dft", "energy_above_hull_meV_per_atom": 195}, "notes_on_the_results": {"notes": ["By their coarse meshes of k-points, the list's energies can be several meV off.", "The magnetic order is undecided, since the lowest states are too close to rank with confidence. The values are for one of them. Spins are opposed in 2/3 of the V–V pairs at 3.11 Å. The spins form alternating (012) layers, 2.6 Å apart. DFT often gives a metal weak moments that the real one lacks, so this one's may not be real.", "This is the lowest state found from six collinear starts. The list's distances and energies, per V, are from rougher runs with fewer k-points, on the structure relaxed from parallel spins. With the two compared states relaxed and with the full k-points, this state lies 2.8 meV per V below the state without moments."]}}